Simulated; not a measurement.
{"title": "Selective deposition: a molecule's loss from a full layer of nPrCOOH [butanoic acid] on amorphous Al₂O₃ with 7.2 OH per nm², by heat", "notation": "A star marks what is bound to the surface. Where an atom or a bond is called the face's, it may be the layer's.", "scope": "Only a few sorts of loss were searched, and “the by-product” is whatever leaves the layer. The molecule's going back as it came isn't among them. A step that takes a proton of the face's was tried only for a molecule with one nearby. No other isomer of what leaves was searched.", "series": [{"series": "Selective deposition: a molecule's loss from a layer of nPrCOOH [butanoic acid] on each surface, by heat", "what_changes": "the surface"}, {"series": "Selective deposition: a molecule's loss from a layer of each inhibitor on amorphous Al₂O₃ with 7.2 OH per nm², by heat", "what_changes": "the inhibitor"}], "method": {"slab": "The slab was cut from a glass that the learned potential PET-MAD-S 1.6 quenched from the melt, and that r²SCAN+rVV10 relaxed to zero stress. Its lower part is held, and carries three split water molecules. That potential placed the water, and annealed the slab, and r²SCAN+rVV10 then chose among several forms. It carries a layer of C₄H₇O₂ from nPrCOOH, held by O–Al bonds, in place of some of the face's OH (nPrCOOH + OH* → C₄H₇O₂* + H₂O), with 5 in the cell, or 4.5 per nm². Learned potentials proposed that packing, and it's full by our own criterion. For each sort of loss up to three molecules were tried, from the half that the potential finds better held (or the nearest pairs, for a disulfide), and the easiest is given. A weaker one may go sooner, and the last ones later. For this record DFT relaxed all but the 52 held atoms of the slab's 166 (Al₃₆C₂₀H₄₄O₆₆), in a periodic cell of 10.36 by 10.70 Å at 90° (1.11 nm²) that is 32.5 Å high.", "dft": "Plane-wave PAW DFT, with a cutoff of 540 eV (around which the plane waves fade out), the Γ point alone, Gaussian smearing of 0.01 eV and a dipole correction. Each gas is one molecule in a box, at the same cutoff. Structures were converged on r²SCAN+rVV10's own forces, to 0.03 eV/Å unless a doubt says otherwise, by our optimiser, in which a learned potential only chooses the next point. Each energy is then a single point with a search for lower electronic states, magnetic ones included. The values in HSE06-D3(BJ), optB88-vdW, rev-vdW-DF2 and ωB97M-V are such single points on r²SCAN+rVV10's structures, and not those methods' own minima or saddles.", "search_for_reactions": "The sorts of reaction were chosen by rule, from the molecule's groups and the face's sites. Each was searched with the potential PET-MAD (PET-MAD-S 1.6, learned from r²SCAN without spin), with D3(BJ) added, from many conformers at a few sites of each kind, by climbing from half-made bonds and by driving them. DFT followed the likeliest paths of the likeliest sorts, going by their tops and by how firmly their products are held. A product is its own path's, and a lower one may lie at another site. A saddle has a negative curvature in DFT, and was followed down on both sides. No barrier was searched for between the layer and a path's own start. A lower path, or another reaction altogether, may exist.", "warnings": "The optimiser's points go through the program's interface for dynamics, which can warn of a trajectory's energy whenever the search jumps to an unrelated structure. A real change of electronic state at a given structure shows against its single point, and is then listed as a doubt.", "states": "All of these are r²SCAN+rVV10's, unless a key names another method. An atom's number is its place in the cell, and a bonded neighbour is any atom within about 1.3 times the sum of the covalent radii, which at a saddle can be a mere contact. Energies count from the surface before the step, with any arriving gas far away. An imaginary wavenumber is from DFT's curvature along a direction that the optimiser's model gave, so its size is a lower limit. A slab's gap and edges are those of the whole thin slab at its k-points, surface states and underside included, so they aren't the material's own. Where a molecule has no bound empty level, its LUMO is a state of its box. The dipole is the whole cell's, and is positive where its positive end is on top. Lists of vibrations hold the other atoms still, and so can give a smaller imaginary one. Positions are those of the molecule and the atoms that hold it, with the vacuum along +z."}, "known_errors": ["This method's transition states missed our check against measurements: r²SCAN+rVV10 put 18 of 19, mostly of small molecules on silicon and metals, lower against the gas than experiments do, and was off by 0.38 eV on average (76% of their mean size, or 3.7 decades in a rate at 250 °C), and rev-vdW-DF2 by 0.30 eV (59%). A second check judged r²SCAN+rVV10's mean errors by pass marks that we fixed beforehand. Its measurements are mostly of small molecules, and its desorptions mostly of weakly bound ones, near 200 K. The 55 free-energy barriers to desorption from metals were 22% off, mostly too high, which passes, but is no better than guessing one value for all (rev-vdW-DF2 was 30% off, mostly too low, and misses). Without Au and Ag r²SCAN+rVV10's error is 32%, which would miss. The 31 on bare oxides and graphite were 18% off, which passes (rev-vdW-DF2 was 29% off, and misses). The 20 prefactors of desorption were 1.5 decades off, mostly too high, which only just passes, but is no better than guessing one value for all. The 16 free-energy barriers to a first reaction on metals were 26% off, mostly too low, which misses (rev-vdW-DF2 was 26% off, mostly too low, and misses). The 14 free-energy barriers to a layer's decomposition on metals were 51% off, mostly too high, which misses, and is no better than guessing one value for all (rev-vdW-DF2 was 50% off, and misses). The worst was four times too high, in a perfect layer that left its fragments no free site, and 3 more layers gave no value. The 10 chances that a precursor reacts at a collision were 4.2 decades off, too high in 8, which misses, and is no better than guessing one value for all (rev-vdW-DF2 was 4.0 decades off, too high in 8, and misses). About half of those references are our estimates from the dose that saturates a face, whereas the calculation is for its best site. The 12 chances that H₂ or CH₄ reacts at a collision with a metal were 1.6 decades off, too high in 12, which passes (rev-vdW-DF2 was 1.0 decades off, too high in 10, and passes). The 43 full layers' densities were 27% off, which misses. On metals the outcome was right for 42 of 43 molecules that react on heating, and 18 of 27 that leave whole, which misses. Another 5 of its slowest cases hadn't ended. No rate was checked for a precursor of Mo, Ru or Hf, on a native oxide, or for any precursor on a layer.", "Outside the rates, energies are electronic ones, extrapolated to no smearing, with no zero-point, thermal or entropy terms and no spin–orbit coupling. They hold for this slab and coverage, and the slab's size wasn't varied for this case.", "The layer is one small, perfect patch, and its neighbours' rearranging adds noise to every energy. A molecule beside a gap, a step or an earlier loss may go much sooner. One that has made further bonds to the face or to its neighbours, which this layer leaves out, may go much later.", "These are calculated steps on ideal slabs, and no forecast of whether or where a film grows, even where the methods agree. A rule that we built on such steps called 22 of 50 published cases of selective deposition rightly (44%), where always saying “no selectivity” gets 25.", "The Al₂O₃ slab isn't in its lowest form. The values here count from the slab as it was prepared, unless they say otherwise."], "doubts": ["This is one patch of 1.1 nm² of one glass, whose sites differ from each other and from other patches'.", "Some of these results are doubtful; see the notes after them."], "reactions": [{"sort": "leaving with a proton of the face's", "equation": "C₄H₇O₂* + H* → nPrCOOH", "reacting_bonds": {"where_the_path's_search_began": "with the proton of an OH bonded to two Al, for the second molecule that was tried", "bonds_to_form": ["H101–O119"], "bonds_to_break": ["O84–H101"], "bonds_free_to_break_or_stay": ["O119–Al72"]}, "outcome": "One saddle was found on the path.", "values": [{"quantity": "energy of the highest saddle, from the surface before it", "eV": {"HSE06-D3(BJ)": 0.83, "optB88-vdW": 0.78, "rev-vdW-DF2": 0.75, "ωB97M-V": 0.9}}, {"quantity": "reaction energy with all the products on the surface, from the surface before it", "eV": {"HSE06-D3(BJ)": 0.54, "optB88-vdW": 0.42, "rev-vdW-DF2": 0.42, "ωB97M-V": 0.66}}, {"quantity": "reaction energy with the by-product in the gas, from the surface before it", "eV": {"r²SCAN+rVV10": 1.58, "HSE06-D3(BJ)": 1.56, "optB88-vdW": 1.68, "rev-vdW-DF2": 1.39, "ωB97M-V": 1.7}, "agreement": "The slab's 5 methods with dispersion agree on the sign, and span 0.31 eV, or 20% of r²SCAN+rVV10's value."}, {"quantity": "desorption energy of the by-product, which includes the surface's relaxation afterwards, with no barrier searched for", "eV": {"r²SCAN+rVV10": 1.0, "HSE06-D3(BJ)": 1.01, "optB88-vdW": 1.26, "rev-vdW-DF2": 0.96, "ωB97M-V": 1.04}, "agreement": "The slab's 5 methods with dispersion agree on the sign, and span 0.30 eV, or 30% of r²SCAN+rVV10's value."}], "states": [{"state": "the path's start", "is": "a minimum", "energy_eV": 0.3, "lengths_Å": {"H101–O119": 1.96, "O84–H101": 0.97, "O119–Al72": 1.82}}, {"state": "the saddle", "is": "a saddle", "lengths_Å": {"H101–O119": 1.14, "O84–H101": 1.29, "O119–Al72": 2.12}, "angles_deg": {"O84–H101–O119": 135, "Al72–O119–H101": 72}, "imaginary_wavenumber_per_cm": 676, "bonded_neighbours_Å": {"Al72": "O84 1.80, O81 1.82, O57 1.83, O75 1.88, O119 2.12", "O84": "Al82 1.76, Al72 1.80", "H101": "O119 1.14", "O119": "H101 1.14, C118 1.33, Al72 2.12"}, "bader_charges_e": {"Al72": 2.59, "O84": -1.61, "H101": 0.64, "O119": -1.32}, "gap_eV": {"r²SCAN+rVV10": 4.62, "HSE06-D3(BJ)": 5.68}, "dipole_e_Å": 0.24}, {"state": "the path's end", "is": "a minimum", "lengths_Å": {"H101–O119": 1.0, "O84–H101": 1.66, "O119–Al72": 3.08}, "bonded_neighbours_Å": {"Al72": "O84 1.73, O57 1.79, O81 1.81, O75 1.87", "O84": "Al72 1.73, Al82 1.76", "H101": "O119 1.00", "O119": "H101 1.00, C118 1.33"}, "bader_charges_e": {"Al72": 2.58, "O84": -1.66, "H101": 0.65, "O119": -1.23}, "gap_eV": {"r²SCAN+rVV10": 4.48, "HSE06-D3(BJ)": 5.52}, "dipole_e_Å": 0.3, "other_bonds_since_the_reactants": "Al55–O84 and O73–Al82 parted"}, {"state": "the surface after the step", "is": "a minimum", "bonded_neighbours_Å": {"Al72": "O84 1.70, O57 1.79, O81 1.82, O75 1.88", "O84": "Al72 1.70, Al82 1.73"}, "bader_charges_e": {"Al72": 2.58, "O84": -1.69}, "gap_eV": {"r²SCAN+rVV10": 4.42, "HSE06-D3(BJ)": 5.48}, "band_edges_from_the_vacuum_eV": {"r²SCAN+rVV10": {"highest_filled": -5.52, "lowest_empty": -1.1}, "HSE06-D3(BJ)": {"highest_filled": -6.3, "lowest_empty": -0.82}}, "dipole_e_Å": 0.44, "other_bonds_since_the_reactants": "Al55–O84 and O73–Al82 parted"}, {"state": "the leaving gas", "is": "a molecule of C₄H₈O₂", "lengths_Å": {"H101–O119": 0.97}, "bonded_neighbours_Å": {"H101": "O119 0.97", "O119": "H101 0.97, C118 1.36"}, "bader_charges_e": {"H101": 0.59, "O119": -1.15}, "homo_lumo_gap_eV": {"r²SCAN+rVV10": 6.07, "HSE06-D3(BJ)": 7.19}}], "vibrations_at_its_top": {"method": "r²SCAN+rVV10, harmonic, with imaginary wavenumbers written as negative", "moving_atoms": "C4H8AlO3", "zero_point_energy_less_the_reactants_eV": -0.1, "wavenumbers_per_cm": [3142, 3102, 3090, 3049, 3031, 3018, 3008, 1950, 1727, 1491, 1483, 1476, 1468, 1400, 1371, 1351, 1297, 1273, 1212, 1137, 1112, 1089, 1060, 979, 907, 888, 824, 789, 731, 692, 635, 478, 470, 421, 393, 353, 282, 272, 224, 185, 166, 133, 121, 92, 74, 59, 54, -639]}, "positions_Å": {"the saddle": "O57 2.75 8.53 12.99; Al72 2.82 8.33 14.81; O75 3.51 6.59 14.86; O81 1.08 8.06 15.24; Al82 5.05 10.77 14.27; O84 3.78 9.84 15.06; H101 3.72 9.48 16.30; C115 4.18 5.59 18.00; C116 3.37 6.20 19.12; C117 2.39 7.27 18.63; C118 3.13 8.50 18.18; O119 3.30 8.58 16.86; O120 3.58 9.33 18.94; H121 4.74 6.35 17.44; H122 4.92 4.88 18.38; H123 3.54 5.06 17.28; H124 4.03 6.64 19.87; H125 2.80 5.42 19.64; H126 1.78 6.88 17.81; H127 1.74 7.59 19.45", "the surface after the step": "O57 2.78 8.55 12.91; Al72 2.85 8.37 14.69; O75 3.53 6.63 14.89; O81 1.16 8.07 15.28; Al82 4.96 10.71 14.39; O84 3.76 9.73 15.16"}}], "other_sorts_that_were_searched": [{"sort": "loss of its tail with a proton of the face's", "equation": "C₄H₇O₂* + H* → C₃H₈ + CO₂*", "outcome": "The potential ranked it behind those above, so DFT didn't follow it."}], "rates": {"about": "Rates are by transition-state theory, from each named method's energies on r²SCAN+rVV10's structures, with a value for each temperature. The spread is the range of the methods' logarithms. rev-vdW-DF2 and optB88-vdW are close kin, so their agreement shows little. Gases are ideal, with their translation, rigid rotation, symmetry number and spin. Calculated vibrations are r²SCAN+rVV10's harmonic ones, of the whole molecule and of the surface's light atoms that it engages. A small imaginary one counts as real, and any under 50 cm⁻¹ is raised to that. Every site is taken to cover 0.2 nm², to match the calculated one, to ignore its neighbours and to trap each molecule that strikes it while it's empty. Desorption follows from that by detailed balance. “At once” marks a constant over kT/h, about 10¹³ s⁻¹, where this theory fails and no spread is given. A reaction's rate is how fast an unreacted site is converted for good, if that were its only reaction. A layer's group that leaves as a molecule counts as lost only once it's in the gas. Tunnelling, other conformers and a weakly bound molecule's free gliding are left out, so the spread isn't the whole error. These are single steps on an ideal face, and not rates of growth.", "celsius": [150, 250, 350, 450], "reactions": [{"equation": "C₄H₇O₂* + H* → nPrCOOH", "vibrations": "calculated", "over_its_transition_state": {"log10_prefactor_per_second_at_250_C": 13.3, "arrhenius_activation_energy_eV_at_250_C": {"r²SCAN+rVV10": 0.71, "rev-vdW-DF2": 0.67, "optB88-vdW": 0.7, "HSE06-D3(BJ)": 0.75, "ωB97M-V": 0.82}, "log10_rate_constant_per_second": {"rev-vdW-DF2": [5.3, 6.8, 7.9], "optB88-vdW": [5.0, 6.6, 7.6, 8.4], "HSE06-D3(BJ)": [4.3, 6.0, 7.2, 8.0], "ωB97M-V": [3.5, 5.4, 6.6, 7.6]}}, "log10_reverse_rate_constant_per_second": {"rev-vdW-DF2": [9.0, 9.6, 10.0, 10.3], "optB88-vdW": [8.7, 9.3, 9.8, 10.1], "HSE06-D3(BJ)": [9.5, 10.0, 10.3, 10.5], "ωB97M-V": [10.0, 10.6, 10.8]}, "desorption_of_its_by_product": {"log10_prefactor_per_second_at_250_C": 17.3, "arrhenius_activation_energy_eV_at_250_C": {"r²SCAN+rVV10": 0.91, "rev-vdW-DF2": 0.88, "optB88-vdW": 1.17, "HSE06-D3(BJ)": 0.93, "ωB97M-V": 0.95}, "log10_rate_constant_per_second": {"r²SCAN+rVV10": [8.5, 9.9], "rev-vdW-DF2": [6.8, 8.9, 10.2], "optB88-vdW": [3.3, 6.0, 7.8, 9.1], "HSE06-D3(BJ)": [6.2, 8.4, 9.8, 10.8], "ωB97M-V": [5.9, 8.1, 9.6, 10.6]}}, "log10_rate_per_site_per_second": {"r²SCAN+rVV10": [0.8, 4.2, 6.5, 7.9], "rev-vdW-DF2": [3.1, 6.0], "optB88-vdW": [-0.4, 3.2, 5.7, 7.4], "HSE06-D3(BJ)": [1.1, 4.4, 6.6, 7.9], "ωB97M-V": [-0.6, 3.1, 5.5, 7.1]}}]}, "notes_on_the_results": {"doubts": ["The layer is crowded, in that its weakest molecule gains 0.6 eV less than a lone one in r²SCAN+rVV10. Any one molecule's loss can relieve that, so a fast loss may only thin the layer."]}, "run_times": ["r²SCAN+rVV10 relaxation, with the learned potential PET-MAD choosing the steps, 2 runs (152 to 166 atoms): 53 to 96 s each on 16 vCPUs (AMD EPYC).", "r²SCAN+rVV10 single point, with a search for lower electronic states, 6 runs (152 to 166 atoms): 45 to 54 s each on 16 vCPUs (AMD EPYC).", "search for the step's paths with the learned potential PET-MAD and D3(BJ), 2 runs (166 atoms): 5,145 to 6,629 s each on 32 vCPUs (AMD EPYC).", "r²SCAN+rVV10 search for saddles and their ends in the DFT code, with the learned potential PET-MAD choosing the steps (166 atoms): 941 s on 16 vCPUs (AMD EPYC).", "r²SCAN+rVV10 relaxation of a molecule in the DFT code, with the learned potential PET-MAD choosing the steps (14 atoms): 28 s on 8 vCPUs (AMD EPYC).", "r²SCAN+rVV10 single point of a molecule in the DFT code, with a search for lower electronic states (14 atoms): 28 s on 8 vCPUs (AMD EPYC).", "rev-vdW-DF2 single point of a molecule in the DFT code, with a search for lower electronic states (14 atoms): 28 s on 8 vCPUs (AMD EPYC).", "optB88-vdW single point of a molecule in the DFT code, with a search for lower electronic states (14 atoms): 29 s on 8 vCPUs (AMD EPYC).", "HSE06-D3(BJ) single point of a molecule in the DFT code, with a search for lower electronic states (14 atoms): 35 s on 8 vCPUs (AMD EPYC).", "ωB97M-V single point of a molecule in the DFT code, with a search for lower electronic states (14 atoms): 76 s on 8 vCPUs (AMD EPYC).", "rev-vdW-DF2 single point, with a search for lower electronic states (166 atoms): 47 s on 16 vCPUs (AMD EPYC).", "optB88-vdW single point, with a search for lower electronic states (166 atoms): 62 s on 16 vCPUs (AMD EPYC).", "HSE06-D3(BJ) single point, with a search for lower electronic states (166 atoms): 164 s on 16 vCPUs (AMD EPYC).", "ωB97M-V single point, with a search for lower electronic states (166 atoms): 521 s on 16 vCPUs (AMD EPYC).", "rev-vdW-DF2 single points on 3 structures in the DFT code, with a search for lower electronic states (166 atoms): 150 s on 16 vCPUs (AMD EPYC).", "optB88-vdW single points on 3 structures in the DFT code, with a search for lower electronic states (166 atoms): 150 s on 16 vCPUs (AMD EPYC).", "HSE06-D3(BJ) single points on 3 structures in the DFT code, with a search for lower electronic states (166 atoms): 517 s on 16 vCPUs (AMD EPYC).", "ωB97M-V single points on 3 structures in the DFT code, with a search for lower electronic states (166 atoms): 1,479 s on 16 vCPUs (AMD EPYC).", "r²SCAN+rVV10 force constants by finite differences in the DFT code, 9 runs (152 to 166 atoms): 89 to 797 s each on 16 vCPUs (AMD EPYC, Intel Xeon).", "r²SCAN+rVV10 force constants by finite differences in the DFT code (14 atoms): 589 s on 8 vCPUs (Intel Xeon)."]}